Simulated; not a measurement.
{"formula": "MnOs2O8", "space_group": "P-1", "property": "Mössbauer parameters", "of": {"nucleus": "189Os"}, "method": {"name": "r²SCAN+rVV10", "program": "dft", "known_error": "These runs use the DFT code's usual PAW data, as the ground state did."}, "notes": ["The parameters are for atoms at rest. Velocities are for the γ ray of 36.2 keV. The coupling is eQVzz, for the ground level's tabulated quadrupole moment Q of +860 mb (Stone, IAEA, INDC(NDS)-0833, 2021).", "The hyperfine field rests on the calculated magnetic order, leaves out its orbital and dipolar parts, which can be as large, and isn't given as a value. It has hardly been tested at this nucleus, and may be several times off.", "The isomer shift is against a source of ¹⁸⁹Ir, from the density at the nucleus by a straight line that is fitted to the measured shifts of 5 sites. So few sites, none of them in an alloy, make the known error itself unsure, and three of them are complex ions, which we calculated in salts of our own choice. We haven't compared this nucleus's calculated couplings with measured ones.", "Spin–orbit coupling is left out, which can move the gradients at and beside Os. In our tests it moved some heavy elements' by next to nothing, and Bi's in Bi₂Se₃ by over half.", "The gradients are those of the magnetic state, whose order, uneven filling of the orbitals or slight distortion can give a site a gradient or an asymmetry that the structure's symmetry forbids.", "The gradient at Os depends on how its open d shell is filled, which spin–orbit coupling, left out here, can change. In our tests on four salts of Fe with nearly degenerate d orbitals, the splittings were mostly 1.6 to 3 times too large.", "The remaining notes are on the crystal's structure and ground state.", "The crystal's structure is within 0.1 Å of space group C2/m.", "Without a U, the gap in r²SCAN+rVV10 of a compound with moments on an open d shell can be several times too narrow.", "r²SCAN+rVV10 can choose the wrong magnetic order, or give one to a crystal that really has none."], "caution": "The crystal's structure or ground state is in some doubt; see the notes after the results.", "values": {"sites": {"Os": {"isomer_shift_mm_per_s": -1.87, "quadrupole_coupling_mm_per_s": -10.77, "Vzz_1e21_V_per_m2": -15.1, "asymmetry": 0.34, "Vzz_axis": "at 74° to its shortest bond (to O)", "contact_hyperfine_field_T": null}}}, "structure": {"cell": {"a": 5.27, "b": 5.331, "c": 5.371, "alpha": 68.13, "beta": 85, "gamma": 84.95}, "sites": [["Mn", "1a", 0, 0, 0], ["Os", "2i", 0.2958, 0.6433, 0.6379], ["O", "2i", 0.1579, 0.3608, 0.8784], ["O", "2i", 0.1633, 0.8897, 0.3571], ["O", "2i", 0.2978, 0.8443, 0.8433], ["O", "2i", 0.36, 0.4027, 0.3995]], "relaxed_in": "r²SCAN+rVV10", "starting_structure": "a calculated one from the Open Quantum Materials Database"}, "ground_state": {"method": "r²SCAN+rVV10", "program": "dft", "energy_above_hull_meV_per_atom": 147, "magnetic_order": "antiferromagnetic", "kind_of_order_is_decided_in_this_method": false}, "notes_on_the_results": {"notes": ["At Os the calculation gives a contact hyperfine field of size 34.3 T.", "By Löwdin's projections in the DFT code, Os's d orbitals hold 5.57 electrons, and dxy + dx²−y² − (dxz + dyz)/2 − dz² is −0.25, with z along the axis of Vzz. These counts move charge from anions to cations, so they compare only between sites with like neighbours, and to about 0.03 electron. A positive imbalance makes Vzz more positive, but uneven p orbitals, which aren't counted, often outweigh it.", "The remaining notes are on the crystal's structure and ground state.", "The crystal's relaxation began in space group P-3 with 11 atoms in the primitive cell, and didn't keep that symmetry.", "The magnetic order is undecided, since the states that were compared may fill their orbitals differently."]}, "run_times": {"this_property": ["r²SCAN+rVV10 single point with electric field gradients (22 atoms, 147 k-points, spin-polarised): 30 s on 16 vCPUs (Intel Xeon).", "r²SCAN+rVV10 single point (22 atoms, 147 k-points, spin-polarised): 42 s on 16 vCPUs (AMD EPYC).", "Together these used 19 vCPU-minutes."]}}